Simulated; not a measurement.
{"step": "cyclo[CH2CH2CHCHCH]* → CpH* + H*", "abbreviations": {"CpH": "cyclopentadiene, C5H6"}, "face": "Ru(0001)", "about": "Part of a network of reactions for the thermal atomic layer deposition of Ru on itself. The slab was cut from the crystal at rev-vdW-DF2's lattice (a = 2.711, c = 4.276 Å), and is 6.4 Å thick, with its lowest 50% of atoms held. In rev-vdW-DF2's tests of this slab with Cl, CO and an adatom, a finer k-mesh than the energies' moved an energy of adsorption by up to 0.01 eV (0.5%), a wider cell (where the site was the same) by 0.01 eV (0.6%), and more held layers by 0.07 eV (3.3%), where the percentages are of those energies' mean size.", "method": "Plane-wave PAW DFT in our DFT code. rev-vdW-DF2 made the structures and vibrations, from starts that learned potentials proposed, and r²SCAN+rVV10, optB88-vdW and RPBE are single points on those structures. optB88-vdW is close kin to rev-vdW-DF2, so their agreement shows little, and RPBE has no dispersion, so it binds large fragments too weakly. A star marks what is adsorbed. Each fragment is alone in its cell on a clean face, where a film that grows is crowded and rough. Energies are electronic, with no zero-point energy unless they say so. The slab is Ru64, with its lowest 32 atoms held, in a cell of 1.02 nm² by 22.5 Å, with a dipole correction. Its k-mesh is 2×2 shifted for structures and 3×3 shifted for energies, which are extrapolated from a Gaussian smearing of 0.2 eV. Each energy had a search for lower electronic states. rev-vdW-DF2's also tested for a magnet, and the other methods have spin only where it found one. Wavenumbers are with the slab held still, so by the reduced mass the stretch of a bond to one of its atoms is too low, by up to about half where that atom is much the lighter. Reactants and products are each at their lowest found, and apart, from runs that aren't among those timed here. Atoms count as bonded within 1.22 times the sum of their covalent radii plus 0.1 Å, and hollows of different stacking aren't told apart.", "search": "The learned potential PET-MAD began 18 scans and 40 guesses with the bonds half made, and refined the lowest, which it also tried at 24 other places. Another learned potential climbed from 32 copies of the lowest tops. DFT tried 3 of the lowest paths, and a lower one may exist. Moves between sites and conformers are taken to be faster than the step. One calculator jumped between all these structures, which is the likely cause of any warning on its trajectory's energy.", "known_errors": ["Against 15 barriers of small molecules on Ru, Rh, Ir and NiAl, derived from measurements (three are those of functionals that match molecular beams, one of them RPBE), the mean absolute error was 0.41 eV (46% of the mean size) in rev-vdW-DF2, 0.50 (55%) in r²SCAN+rVV10, 0.35 (39%) in optB88-vdW and 0.16 (18%) in RPBE. On average rev-vdW-DF2 put the 7 from the gas 0.56 eV (77%) too low, the 5 splittings on the surface 0.29 eV (31%) too low and the 3 recombinations 0.28 eV (22%) too high. In rev-vdW-DF2, 29 differences between them of over 0.2 eV (0.87 on average) were 58% off, and 86% had the right sign. So rev-vdW-DF2 missed our pass mark (0.2 eV and 25%, with differences under 50% off and 85% right in sign). RPBE met it. Trends between faces are barely tested. No measured case had a halogen, a precursor or a large ligand, or was on Mo or a silicide.", "A random 162 steps were searched again on PET-MAD alone, about three times as hard and from another seed. In rev-vdW-DF2 its top was over 0.1 eV lower (about 14% of a typical barrier) in 24, and that much higher in 11. Only 10 of the lower ones were converged saddles that lead to the products, and those were at most 0.5 eV lower.", "As a test of the program alone, VASP made r²SCAN+rVV10 single points on the same structures for 1099 steps of smaller fragments without spin. Its barriers differed from our DFT code's by a mean 0.004 eV (0.6% of their mean size), and by at most 0.03."], "outcome": "The top is a saddle that was converged on DFT's forces, with a negative curvature along its mode. DFT relaxations from its two sides gave the structures before and after it. Those could stop at 0.05 eV/Å, so either may be a shelf and no true minimum.", "top_above_the_reactants_eV": {"rev-vdW-DF2": 0.32, "r²SCAN+rVV10": 0.32, "optB88-vdW": 0.39, "RPBE": 0.4, "range": "0.08 eV, 22% of their mean size (0.07 eV without RPBE)"}, "reaction_energy_eV": {"rev-vdW-DF2": -0.49, "r²SCAN+rVV10": -0.55, "optB88-vdW": -0.41, "RPBE": -0.35, "range": "0.20 eV, 44% of their mean size (0.14 eV without RPBE)", "signs": "agree"}, "rates": {"about": "By transition-state theory, at kT/h over the highest in free energy of the top and the two sides, with no tunnelling, diffusion or count of equivalent paths. Where two fragments meet, a constant is per site, and is to be multiplied by both coverages. The adsorbate's atoms vibrate harmonically on a rigid slab, with imaginary modes and those under 50 cm⁻¹ raised to that, which understates the entropy of what is loosely bound.", "°C": [200, 300, 400], "forward": {"rev-vdW-DF2_zero_point_change_to_the_top_eV": -0.11, "rev-vdW-DF2_prefactor_over_the_top_at_300_°C_per_s": "1.2e+13", "log10_rate_constant_per_s": {"rev-vdW-DF2": [10.8, 11.3, 11.6], "r²SCAN+rVV10": [10.8, 11.2, 11.6], "optB88-vdW": [10.1, 10.7, 11.1], "RPBE": [10.0, 10.6, 11.0], "range": [0.8, 0.7, 0.6], "range_without_RPBE": [0.7, 0.6, 0.5]}}, "backward": {"rev-vdW-DF2_zero_point_change_to_the_top_eV": 0.0, "rev-vdW-DF2_prefactor_over_the_top_at_300_°C_per_s": "1.2e+13", "log10_rate_constant_per_s": {"rev-vdW-DF2": [4.4, 5.9, 7.0], "r²SCAN+rVV10": [3.7, 5.4, 6.6], "optB88-vdW": [4.5, 6.0, 7.1], "RPBE": [5.0, 6.5, 7.5], "range": [1.3, 1.1, 0.9], "range_without_RPBE": [0.8, 0.6, 0.5]}}}, "in_rev-vdW-DF2": {"apart": {"cyclo[CH2CH2CHCHCH]*": "C to 3 Ru; C to 1 Ru (×2); H to 1 Ru", "CpH*": "C to 1 Ru (×4); H to 1 Ru", "H*": "H to 3 Ru"}, "along_the_path": {"before": {"eV_against_the_top_on_the_structures_mesh": -0.33, "parting_C5–H6_Å": 1.14, "bonded": "C to 2 Ru; C to 1 Ru (×2); H to 1 Ru"}, "top": {"eV_against_the_top_on_the_structures_mesh": 0.0, "parting_C5–H6_Å": 1.41, "bonded": "C to 1 Ru (×4); H to 1 Ru"}, "after": {"eV_against_the_top_on_the_structures_mesh": -0.53, "parting_C5–H6_Å": 2.37, "bonded": "C to 1 Ru (×4); H to 3 Ru"}}, "at_the_top": {"bonds_to_the_slab_Å": {"C1–Ru(s)": [2.27], "C3–Ru(s)": [2.28], "C5–Ru(s)": [2.28], "H6–Ru(s)": [1.75], "C11–Ru(s)": [2.17]}, "own_bonds_Å": {"C1–C3": 1.48, "C3–C5": 1.47, "C5–C8": 1.53, "C1–C11": 1.45, "C8–C11": 1.52}, "bader_charge_e": -0.31, "bader_charges_e": {"C1": -0.15, "C3": -0.16, "C5": -0.09, "C8": 0.04, "C11": -0.12}, "work_function_eV": {"clean": 5.3, "with_it": 4.24}, "d_band_centre_of_the_bonded_atoms_when_clean_eV": -1.46, "largest_move_of_a_slab_atom_Å": 0.16, "wavenumbers_cm-1": "620i 68 98 129 199 296 354 451 568 585 711 714 786 843 874 902 915 933 951 1032 1040 1082 1116 1197 1235 1248 1291 1323 1422 1610 2752 2893 3022 3043 3056 3068", "structure_Å": "C1 0.00 0.00 2.08; H2 -0.59 -0.86 2.40; C3 1.48 -0.04 2.09; H4 2.02 -0.91 2.46; C5 1.97 1.32 2.39; H6 2.67 2.06 1.42; H7 2.84 1.37 3.06; C8 0.76 2.18 2.74; H9 0.70 2.31 3.84; H10 0.82 3.22 2.33; C11 -0.43 1.37 2.25; H12 -1.41 1.58 2.69; Ru(s) -0.55 1.00 0.12; Ru(s) 2.20 0.95 0.16"}}, "run_times": ["a search for a fragment's poses with the learned potential PET-MAD (76 atoms): 209 s on 16 vCPUs (AMD EPYC).", "a search for a step's saddles with the learned potential PET-MAD (76 atoms): 735 s on 16 vCPUs (AMD EPYC).", "rev-vdW-DF2 search for a saddle and its ends in our DFT code, with the learned potential PET-MAD choosing the steps, 2 runs (76 atoms): 263 to 469 s each on 16 vCPUs (AMD EPYC).", "rev-vdW-DF2 relaxation of a slab in our DFT code (64 atoms): 29 s on 16 vCPUs (AMD EPYC).", "rev-vdW-DF2 single point on a slab in our DFT code, with a search for lower electronic states, 3 runs (64 to 76 atoms): 16 to 310 s each on 16 vCPUs (AMD EPYC).", "r²SCAN+rVV10 single point on a slab in our DFT code, with a search for lower electronic states, 2 runs (64 to 76 atoms): 130 to 151 s each on 16 vCPUs (AMD EPYC).", "optB88-vdW single point on a slab in our DFT code, with a search for lower electronic states, 2 runs (64 to 76 atoms): 32 to 63 s each on 16 vCPUs (AMD EPYC).", "RPBE single point on a slab in our DFT code, with a search for lower electronic states, 2 runs (64 to 76 atoms): 24 to 32 s each on 16 vCPUs (AMD EPYC).", "searches for saddles and their ends with a learned potential, and not DFT (76 atoms): 17 s on one shared H100.", "rev-vdW-DF2 force constants of an adsorbate by finite differences in our DFT code, 2 runs (76 atoms): 392 to 457 s each on 16 vCPUs (AMD EPYC)."]}